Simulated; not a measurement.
{"formula": "Mg2HF3", "space_group": "Amm2", "property": "band gap", "method": {"name": "HSE06, without phonons or spin–orbit coupling, but for the values that name the coupling", "program": "dft"}, "notes": ["Coordinates of k are in the reciprocal axes of the conventional cell."], "values": {"band_gap_eV": 7.29, "gap_type": "direct", "valence_top_at": "zone-boundary point k = (0.5, 0, 0)", "conduction_bottom_at": "zone-boundary point k = (0.5, 0, 0)", "least_direct_gap_eV": 7.29, "band_gap_with_spin_orbit_eV": 7.29}, "structure": {"cell": {"a": 3.039, "b": 6.556, "c": 6.443}, "sites": [["Mg", "2a", 0, 0, 0], ["Mg", "2b", 0.5, 0, 0.4922], ["H", "2a", 0, 0, 0.3], ["F", "2a", 0, 0, 0.6924], ["F", "4e", 0.5, 0.1971, 0.9972]], "relaxed_in": "r²SCAN", "starting_structure": "a calculated one from the Open Quantum Materials Database"}, "ground_state": {"method": "r²SCAN", "program": "dft", "energy_above_hull_meV_per_atom": 14, "band_gap_eV": 6.57, "magnetic_order": "none"}, "notes_on_the_results": {"notes": ["Spin–orbit coupling doesn't change the gap in r²SCAN on this structure, and so is taken not to change HSE06's."], "on_the_method": {"known_error": "In our tests on 19 halides to which it gave over 6 eV, HSE06 was 2 eV narrower than the measured gap on average."}}, "run_times": {"this_property": ["HSE06 single point with band energies (6 atoms, 90 k-points, bands at 3 k-points): 4 s on 16 vCPUs (AMD EPYC).", "r²SCAN+SOC single point with band energies (6 atoms, 128 k-points, with a search for the band edges over many further k-points): 7 s on 16 vCPUs (Intel Xeon).", "Together these used 2.9 vCPU-minutes.", "Of these, the runs added for a study of the band edges with spin–orbit coupling (methods run: r²SCAN+SOC) used 1.9 vCPU-minutes.", "A calculation may also rest on runs that weren't added for it."]}}